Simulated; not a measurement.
{"formula": "C17H15BrO2S", "space_group": "P-1", "property": "spin–orbit splittings at the band edges", "method": {"name": "r²SCAN with spin–orbit coupling", "program": "dft", "known_error": "In our tests on 11 semiconductors with no atom heavier than tellurium, r²SCAN's split-off energies were typically 5% under the measured ones (in Carrier and Wei, arXiv:cond-mat/0403409), while its gaps are usually too narrow, and its spin splittings have had only one test against measurement (Sakano et al., arXiv:1205.3005)."}, "notes": ["The bands, and so the gap, were made self-consistent with spin–orbit coupling, with no atom moved.", "The crystal has an inversion, which with time reversal keeps every level twofold, so no band's spins are split.", "Coordinates of k are in the reciprocal axes of the conventional cell.", "The remaining notes are on the crystal's structure and ground state.", "In a crystal of molecules, the gap in r²SCAN+rVV10 was typically 35 to 45% narrower than by G₀W₀ in our tests."], "structure": {"cell": {"a": 7.523, "b": 9.625, "c": 10.95, "alpha": 75.27, "beta": 80.81, "gamma": 67.88}, "sites": [["C", "2i", 0.0096, 0.3289, 0.1778], ["C", "2i", 0.0255, 0.4336, 0.3655], ["C", "2i", 0.0559, 0.3065, 0.3012], ["C", "2i", 0.0467, 0.2036, 0.1229], ["C", "2i", 0.1379, 0.1547, 0.3621], ["C", "2i", 0.1301, 0.0523, 0.1842], ["C", "2i", 0.1765, 0.0283, 0.3086], ["C", "2i", 0.2605, 0.8973, 0.4064], ["C", "2i", 0.2689, 0.9515, 0.5096], ["C", "2i", 0.3027, 0.9683, 0.7255], ["C", "2i", 0.342, 0.8805, 0.6332], ["C", "2i", 0.3749, 0.9014, 0.8433], ["C", "2i", 0.434, 0.3129, 0.6822], ["C", "2i", 0.4414, 0.3252, -0.0036], ["C", "2i", 0.4763, 0.3417, 0.2167], ["C", "2i", 0.4546, 0.7245, 0.6643], ["C", "2i", 0.4856, 0.7454, 0.8748], ["H", "2i", 0.0177, 0.4551, 0.6994], ["H", "2i", 0.053, 0.5552, 0.8763], ["H", "2i", 0.0829, 0.5659, 0.555], ["H", "2i", 0.1582, 0.4181, 0.4042], ["H", "2i", 0.1533, 0.9579, 0.14], ["H", "2i", 0.2112, 0.0881, 0.7049], ["H", "2i", 0.3416, 0.971, 0.9136], ["H", "2i", 0.3565, 0.4471, -0.0128], ["H", "2i", 0.3484, 0.3048, 0.6145], ["H", "2i", 0.3513, 0.2683, 0.9762], ["H", "2i", 0.3871, 0.4624, 0.1961], ["H", "2i", 0.3719, 0.4251, 0.7075], ["H", "2i", 0.4386, 0.6872, 0.0761], ["H", "2i", 0.4465, 0.2207, 0.7659], ["H", "2i", 0.5096, 0.3462, 0.4053], ["O", "2i", 0.1943, 0.1088, 0.4827], ["O", "2i", 0.2121, 0.7039, 0.2946], ["S", "2i", 0.3286, 0.705, 0.3926], ["Br", "2i", 0.0227, 0.7555, 0.0463]], "relaxed_in": "r²SCAN+rVV10", "starting_structure": "a measured one from the Crystallography Open Database"}, "values": {"r²SCAN_gap_without_the_coupling_eV": 2.91, "r²SCAN_gap_with_the_coupling_eV": 2.91, "valence_top_at": "near k = (0.46, 0.42, 0.63)", "conduction_bottom_at": "near k = (0.5, 0.33, 0)", "valence_spin_splitting_meV": 0, "valence_spin_splitting_coefficient_α_eV_Å": 0, "conduction_spin_splitting_meV": 0, "conduction_spin_splitting_coefficient_α_eV_Å": 0}, "ground_state": {"method": "r²SCAN+rVV10", "program": "dft", "energy_above_hull_meV_per_atom": 201, "magnetic_order": "none"}, "notes_on_the_results": {"notes": ["Without the coupling, neither edge is a threefold level that lies clear of the other bands, so no split-off energy is given.", "The remaining notes are on the crystal's structure and ground state.", "Its volume ends 6% smaller than in the measured structure from which it began. The calculation leaves out thermal and zero-point expansion."]}, "run_times": {"this_property": ["r²SCAN single point, 2 runs (72 atoms): 6 s (18 k-points) and 66 s (60 k-points) on 16 vCPUs.", "r²SCAN single point with band energies, 3 runs (72 atoms, 18 k-points): from 16 s (bands at 66 k-points) to 28 s (bands at 30 k-points) on 16 vCPUs, summing to 68 s.", "r²SCAN+SOC single point with band energies (72 atoms, 18 k-points, with a search for the band edges over many further k-points): 73 s on 16 vCPUs (Intel Xeon).", "Together these used 57 vCPU-minutes."]}}